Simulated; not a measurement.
{"formula": "PaFeSi", "space_group": "Cmcm", "property": "Bader charges", "method": {"name": "r²SCAN, with Bader's analysis of the density", "program": "our DFT code", "known_error": "In our tests on over 100 crystals, our DFT code's and VASP's mean charges of an element differed by 0.01 e in the median, and by about 0.3 e at most, in perchlorates, where our DFT code's match a calculation with all the electrons."}, "notes": ["A Bader charge is not an oxidation state: in a salt it's usually smaller, and in an alloy it also counts how the atoms share the space.", "Our own script averages the atoms' charges, and gives any maximum of the density on a bond between two like atoms of a non-metal or metalloid to those atoms.", "Electrons between the atoms, as in an electride, count as an atom's unless the density has a maximum there.", "The values leave out spin–orbit coupling.", "The remaining notes are on the crystal's structure and ground state.", "Few compounds of Pa have been made, so a missing competing phase is likelier than usual.", "DFT can miss strong correlation in the 5f bands of protactinium, so the real states at the Fermi level may be quite different."], "structure": {"cell": {"a": 4.4, "b": 6.325, "c": 7.414}, "sites": [["Pa", "4a", 0, 0, 0], ["Fe", "4c", 0, 0.2461, 0.25], ["Si", "4c", 0, 0.6195, 0.25]], "relaxed_in": "r²SCAN", "starting_structure": "a calculated one from the Alexandria database"}, "values": {"mean_charges_e": {"Pa": 1.31, "Fe": -0.61, "Si": -0.7}, "mean_basin_volumes_Å3": {"Pa": 20.3, "Fe": 13.8, "Si": 17.5}}, "ground_state": {"method": "r²SCAN", "program": "our DFT code", "energy_above_hull_meV_per_atom": 0, "magnetic_order": "none"}, "run_times": {"this_property": ["Our DFT code, r²SCAN single point with Bader charges (6 atoms, 864 k-points): 56 s on 4 vCPUs (Intel Xeon)."]}}